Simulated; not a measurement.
{"material": "amorphous SiO₂/largely crystalline HfO₂ with an oxide layer of 50% Eu and 50% Nb", "family": "dipole layers between amorphous silica and largely crystalline hafnia", "design": {"dopant": "Eu", "codopant": "Nb", "share": 50}, "added_cations_1e14_per_cm2": {"Eu": 3.63, "Nb": 3.63}, "method": "Learned potentials made this structure. NEP89 quenched the two films, and PET-MAD relaxed them, and then, with every mass set to 25 u, melted the middle of the stack at 5000 K, held it at 3200 K for 4.5 ps, cooled it to 1400 K in 9 ps and then to 100 K, and relaxed it. r²SCAN in VASP at 420 eV (PAW, Γ point, dipole correction) then relaxed it for up to 12 steps, towards 0.12 eV/Å. Atoms tagged 0 stayed where the potentials put them, and those tagged 2 moved as one body. A threshold shift is the vacuum step of a blank, which is the same stack with a layer of HfO₂, less this stack's. The learned potential is poor for open 4f shells, so it melted Y in place of Eu, and only the DFT relaxation tells the two apart. There Eu is trivalent, with its 4f electrons held in the core, so their levels are left out of the gap. Our DFT code has no PAW file of Eu, Gd or Yb with 4f in the core, so VASP calculated these cells. The undoped ones are our DFT code's.", "check_against_measurements": "This method missed its check: for six elements, differences between mean shifts were 0.32 V off, where 0.25 was allowed and predicting no change gives 0.44. That supports a large change's direction, and not its size. The other quantities are unchecked. No measured shift was compared for Eu. No measured shift was compared for Nb.", "limits": "There is no silicon channel, gate metal or fixed charge, and the layer was put at the interface by hand. The potentials have no explicit long-range electrostatics. PET-MAD's energies favour large dipoles more than r²SCAN's do, so it probably exaggerates differences between layers. The slab's free faces can set its gap. The melt's height is fixed by an assumed volume for each oxide, which the added thickness mostly repeats.", "note": "This is one small glass. Its step scatters from glass to glass by 0.6 to 1.2 V, depending on the layer, so only the mean of many is a prediction. A state's shares are of its weight inside VASP's PAW spheres, and another division would give other shares.", "zero_of_the_shifts": "The blank only adds HfO₂ to HfO₂, which should shift nothing, yet its vacuum step lies 0.26 ± 0.05 V from that of the stack with no layer, for an unknown cause. So the zero of these shifts is unsure by about that much, and those from the blank were mostly more negative than the measured ones. This layer's mean shift is negative from the blank and positive from the stack with no layer, so the calculation doesn't show which way it moves a threshold.", "threshold_shift_of_all_cells_V": {"mean": -0.213, "standard_error": 0.067, "cells": 127, "mean_from_the_stack_with_no_layer": 0.052}, "r2SCAN": {"vacuum_step_hafnia_less_silica_eV": -1.466, "slab_gap_eV": 3.521, "highest_filled_state_shares": {"Si": 0.0, "O": 0.92, "Hf": 0.05, "Eu": 0.01, "Nb": 0.01}, "lowest_empty_state_shares": {"Si": 0.0, "O": 0.15, "Hf": 0.07, "Eu": 0.02, "Nb": 0.75}, "threshold_shift_V": -0.134, "largest_force_left_eV_per_angstrom": 0.12, "dopants": {"Eu": {"effective_coordination_number": 6.38, "oxygen_bond_angstrom": 2.366, "share_of_its_oxygens_on_Si": 0.18, "share_of_its_oxygens_on_Hf": 0.73}, "Nb": {"effective_coordination_number": 4.51, "oxygen_bond_angstrom": 1.944, "share_of_its_oxygens_on_Si": 0.25, "share_of_its_oxygens_on_Hf": 0.65}}, "Si_O_Si_bridges": 42, "oxygens_on_one_Si": 12, "O_O_bonds": 0}, "structure_from_the_learned_potentials": {"cell_angstrom": [10.5, 10.5, 29.0], "elements": "Si Si Si Si O Si O O O O O O O O Si O Si O O O O Si Si O Si O Si Si O Si O Si O O Si O O Si Si O Si O O O Si O Si O O O O O O O O Si O O O Si O O O O O O Si O O O Si O O O O Hf Hf Hf O O Hf O Hf O Hf O O Hf O O Hf Hf O O Hf Hf O O Hf Hf O O O O Hf O O Hf O Hf O O Hf O O O O O O O Hf O O O O Hf Hf O O O O O Hf Hf O O O O O O O O Hf Hf Eu Nb O O O Eu O O O O O O Nb Nb O O O Eu O O O Eu O Nb", "tags": "101101010100101010011001100100000010100100011100110111110010110101011110122222222111122111122121111111221112212121212212111211212211122212122222111111111111111111111111", "positions_angstrom": [[5.375, 1.689, 13.668], [0.029, 0.477, 6.014], [4.792, 1.33, 10.639], [2.196, 2.222, 9.734], [0.359, 4.674, 5.375], [10.08, 3.43, 10.529], [9.82, 3.483, 7.397], [8.211, 0.684, 12.136], [0.684, 6.24, 7.584], [7.809, 8.466, 11.896], [0.181, 1.954, 5.362], [3.672, 9.9, 7.666], [10.446, 7.291, 10.006], [10.15, 7.222, 5.386], [4.481, 3.884, 9.298], [7.643, 7.976, 5.464], [10.351, 6.027, 8.995], [6.54, 6.491, 7.262], [8.519, 3.264, 5.094], [5.307, 0.141, 9.645], [1.727, 8.344, 11.718], [5.299, 6.483, 8.274], [2.772, 0.63, 7.065], [3.94, 5.179, 16.5], [8.567, 9.836, 11.332], [7.267, 3.893, 7.316], [9.726, 9.904, 8.535], [3.566, 6.111, 13.655], [4.418, 3.445, 7.765], [9.18, 8.419, 5.89], [9.658, 9.838, 5.214], [4.358, 3.107, 6.195], [4.987, 6.878, 5.183], [2.139, 1.494, 8.293], [0.734, 6.217, 15.022], [1.559, 10.446, 6.222], [4.091, 9.261, 12.862], [0.732, 6.16, 5.954], [6.57, 6.749, 5.673], [5.364, 8.052, 8.733], [3.713, 6.039, 5.846], [9.44, 8.628, 7.509], [3.912, 6.239, 7.45], [5.338, 2.775, 10.115], [4.474, 9.371, 9.02], [4.651, 4.991, 13.878], [8.556, 4.02, 8.271], [9.779, 0.637, 7.458], [5.28, 1.192, 12.148], [9.35, 1.279, 17.602], [2.232, 6.563, 5.453], [0.695, 2.272, 10.296], [5.222, 5.338, 9.432], [10.08, 9.404, 11.715], [8.686, 3.203, 9.663], [0.557, 8.651, 10.67], [7.074, 5.351, 5.023], [8.817, 5.601, 8.594], [9.647, 3.366, 12.07], [9.993, 3.36, 5.786], [0.298, 4.784, 9.963], [3.163, 1.302, 10.661], [3.708, 4.437, 5.498], [0.634, 9.639, 9.348], [3.584, 1.677, 6.106], [3.711, 6.802, 12.184], [7.146, 3.866, 5.692], [2.92, 3.705, 9.756], [3.575, 8.823, 10.241], [8.56, 10.016, 9.689], [3.34, 8.336, 11.761], [5.812, 2.971, 5.461], [8.982, 3.834, 14.754], [0.686, 6.698, 23.924], [7.69, 6.698, 23.917], [4.189, 0.079, 22.446], [5.938, 2.744, 23.547], [7.689, 0.081, 22.448], [5.939, 4.214, 22.154], [9.441, 6.742, 21.961], [9.438, 2.743, 23.554], [9.486, 3.918, 17.973], [2.651, 7.239, 19.922], [6.039, 0.634, 18.13], [2.352, 1.539, 19.662], [5.94, 6.742, 21.961], [9.439, 4.214, 22.163], [8.513, 2.307, 13.284], [2.507, 8.311, 18.045], [0.553, 5.66, 20.279], [5.009, 9.207, 14.633], [7.689, 5.329, 22.444], [7.685, 3.891, 23.974], [0.495, 5.039, 16.159], [0.689, 5.331, 22.45], [4.01, 4.289, 18.379], [7.366, 7.798, 18.803], [10.19, 6.904, 18.176], [7.404, 4.037, 18.589], [2.905, 1.552, 16.068], [3.919, 2.593, 17.297], [4.426, 8.187, 19.935], [2.435, 1.494, 21.964], [2.438, 9.467, 22.163], [9.271, 0.863, 19.599], [7.909, 2.471, 19.703], [2.244, 0.523, 17.922], [0.687, 0.081, 22.45], [5.94, 1.491, 21.964], [5.914, 6.697, 19.802], [2.435, 6.745, 21.966], [9.558, 9.409, 19.084], [4.189, 5.33, 22.445], [4.001, 2.046, 14.42], [4.19, 6.696, 23.92], [8.851, 8.964, 16.462], [9.438, 9.466, 22.158], [4.19, 3.889, 23.972], [5.488, 3.242, 19.364], [5.94, 9.463, 22.157], [6.089, 1.438, 19.894], [6.576, 2.825, 13.698], [7.626, 5.51, 20.239], [0.688, 1.448, 23.925], [1.373, 7.46, 15.919], [9.711, 7.569, 19.997], [2.438, 2.743, 23.55], [1.004, 2.313, 15.926], [7.687, 9.14, 23.974], [0.686, 9.141, 23.975], [0.677, 0.736, 20.278], [9.046, 1.395, 15.003], [0.591, 5.066, 18.37], [2.437, 7.993, 23.551], [4.189, 9.138, 23.974], [0.689, 3.891, 23.977], [0.983, 8.28, 20.291], [7.689, 1.448, 23.923], [5.862, 5.372, 18.271], [4.188, 1.447, 23.919], [2.439, 4.216, 22.161], [9.438, 1.494, 21.967], [5.939, 7.992, 23.547], [9.438, 7.992, 23.547], [0.472, 9.027, 17.439], [7.409, 7.9, 16.896], [7.548, 6.192, 16.226], [9.926, 6.826, 14.199], [4.13, 0.586, 20.138], [7.428, 0.69, 16.434], [1.982, 5.792, 14.022], [7.444, 5.738, 13.198], [7.27, 3.112, 16.746], [6.15, 9.293, 16.49], [4.838, 7.543, 17.397], [2.078, 3.434, 19.066], [9.736, 2.926, 16.188], [3.289, 6.926, 16.664], [6.887, 8.12, 14.466], [2.494, 5.89, 18.306], [3.677, 10.122, 15.866], [6.442, 4.652, 15.041], [4.128, 5.573, 20.272], [6.082, 0.461, 14.496], [3.946, 7.341, 14.793], [4.352, 9.68, 18.117], [7.596, 0.071, 20.401], [8.182, 7.313, 13.419]]}, "structure_after_r2SCAN": {"cell_angstrom": [10.5, 10.5, 29.0], "elements": "Si Si Si Si O Si O O O O O O O O Si O Si O O O O Si Si O Si O Si Si O Si O Si O O Si O O Si Si O Si O O O Si O Si O O O O O O O O Si O O O Si O O O O O O Si O O O Si O O O O Hf Hf Hf O O Hf O Hf O Hf O O Hf O O Hf Hf O O Hf Hf O O Hf Hf O O O O Hf O O Hf O Hf O O Hf O O O O O O O Hf O O O O Hf Hf O O O O O Hf Hf O O O O O O O O Hf Hf Eu Nb O O O Eu O O O O O O Nb Nb O O O Eu O O O Eu O Nb", "tags": "101101010100101010011001100100000010100100011100110111110010110101011110122222222111122111122121111111221112212121212212111211212211122212122222111111111111111111111111", "positions_angstrom": [[5.273, 1.602, 13.613], [0.029, 0.477, 6.014], [4.745, 1.295, 10.599], [2.174, 2.22, 9.729], [0.359, 4.674, 5.375], [10.068, 3.416, 10.512], [9.82, 3.483, 7.397], [8.088, 0.689, 12.009], [0.684, 6.24, 7.584], [7.441, 8.496, 11.726], [0.181, 1.954, 5.362], [3.672, 9.9, 7.666], [10.487, 7.268, 10.01], [10.15, 7.222, 5.386], [4.474, 3.876, 9.299], [7.643, 7.976, 5.464], [10.36, 6.017, 8.99], [6.54, 6.491, 7.262], [8.519, 3.264, 5.094], [5.265, 0.074, 9.662], [1.627, 8.574, 11.785], [5.299, 6.483, 8.274], [2.772, 0.63, 7.065], [3.793, 5.002, 16.278], [8.351, 9.797, 11.241], [7.267, 3.893, 7.316], [9.726, 9.904, 8.535], [3.313, 6.008, 13.394], [4.418, 3.445, 7.765], [9.18, 8.419, 5.89], [9.658, 9.838, 5.214], [4.358, 3.107, 6.195], [4.987, 6.878, 5.183], [2.139, 1.494, 8.293], [0.507, 6.145, 14.81], [1.559, 10.446, 6.222], [4.096, 9.164, 12.7], [0.732, 6.16, 5.954], [6.57, 6.749, 5.673], [5.364, 8.04, 8.751], [3.713, 6.039, 5.846], [9.44, 8.628, 7.509], [3.912, 6.239, 7.45], [5.315, 2.731, 10.084], [4.432, 9.332, 9.003], [4.389, 4.873, 13.551], [8.556, 4.02, 8.271], [9.779, 0.637, 7.458], [5.193, 1.13, 12.102], [9.269, 1.216, 17.444], [2.232, 6.563, 5.453], [0.67, 2.251, 10.277], [5.226, 5.325, 9.425], [9.791, 9.195, 11.734], [8.668, 3.196, 9.657], [0.438, 8.657, 10.724], [7.074, 5.351, 5.023], [8.817, 5.601, 8.594], [9.642, 3.362, 12.049], [9.993, 3.36, 5.786], [0.293, 4.763, 9.946], [3.12, 1.274, 10.641], [3.708, 4.437, 5.498], [0.562, 9.681, 9.44], [3.584, 1.677, 6.106], [3.416, 6.747, 11.947], [7.146, 3.866, 5.692], [2.909, 3.696, 9.754], [3.404, 8.758, 10.102], [8.492, 10.005, 9.615], [3.214, 8.332, 11.644], [5.812, 2.971, 5.461], [8.806, 3.832, 14.585], [0.49, 6.664, 23.685], [7.494, 6.664, 23.678], [3.993, 0.045, 22.207], [5.742, 2.709, 23.308], [7.493, 0.047, 22.209], [5.742, 4.18, 21.915], [9.245, 6.708, 21.722], [9.242, 2.709, 23.314], [9.306, 3.882, 17.826], [2.428, 7.135, 19.688], [5.864, 0.619, 17.915], [2.168, 1.482, 19.42], [5.744, 6.708, 21.722], [9.243, 4.18, 21.924], [8.401, 2.313, 13.149], [2.32, 8.163, 17.82], [0.424, 5.65, 20.071], [4.856, 9.072, 14.518], [7.493, 5.295, 22.205], [7.489, 3.857, 23.735], [0.292, 4.977, 15.977], [0.493, 5.297, 22.21], [3.826, 4.201, 18.195], [7.149, 7.744, 18.636], [9.966, 6.841, 17.987], [7.226, 3.998, 18.376], [2.732, 1.463, 15.925], [3.672, 2.412, 17.291], [4.215, 8.06, 19.703], [2.239, 1.46, 21.725], [2.242, 9.433, 21.924], [9.088, 0.834, 19.423], [7.729, 2.423, 19.47], [2.008, 0.395, 17.717], [0.491, 0.047, 22.211], [5.744, 1.457, 21.725], [5.716, 6.608, 19.586], [2.239, 6.711, 21.727], [9.33, 9.377, 18.899], [3.993, 5.296, 22.206], [3.934, 2.023, 14.398], [3.994, 6.662, 23.68], [8.694, 8.925, 16.244], [9.242, 9.431, 21.919], [3.993, 3.854, 23.733], [5.336, 3.222, 19.171], [5.743, 9.429, 21.918], [5.907, 1.411, 19.667], [6.466, 2.735, 13.64], [7.429, 5.45, 20.022], [0.492, 1.414, 23.685], [1.162, 7.395, 15.679], [9.522, 7.558, 19.774], [2.242, 2.709, 23.311], [0.888, 2.269, 15.75], [7.491, 9.106, 23.735], [0.489, 9.107, 23.736], [0.501, 0.685, 20.059], [8.968, 1.367, 14.793], [0.396, 5.017, 18.185], [2.241, 7.959, 23.312], [3.993, 9.104, 23.734], [0.493, 3.857, 23.738], [0.807, 8.254, 20.022], [7.493, 1.414, 23.684], [5.658, 5.311, 18.05], [3.992, 1.412, 23.68], [2.243, 4.182, 21.922], [9.242, 1.46, 21.728], [5.743, 7.958, 23.308], [9.242, 7.958, 23.308], [0.337, 9.099, 17.247], [7.285, 7.786, 16.703], [7.439, 6.022, 16.147], [9.707, 6.726, 13.983], [3.944, 0.549, 19.931], [7.328, 0.59, 16.253], [1.745, 5.684, 13.817], [7.224, 5.658, 12.945], [7.127, 3.041, 16.576], [5.993, 9.202, 16.347], [4.641, 7.437, 17.087], [1.829, 3.375, 18.884], [9.596, 2.924, 16.016], [3.061, 6.793, 16.418], [6.692, 7.921, 14.384], [2.31, 5.767, 18.073], [3.477, 10.026, 15.656], [6.109, 4.608, 14.912], [3.923, 5.485, 20.047], [5.928, 0.313, 14.373], [3.737, 7.217, 14.534], [4.198, 9.595, 17.933], [7.398, 0.049, 20.185], [7.973, 7.247, 13.172]]}, "run_times": ["melt and quench of 2 cells with the learned potential PET-MAD, 64 runs (168 atoms): 2,501 to 6,194 s each on 4 vCPUs (AMD EPYC, Intel Xeon).", "r²SCAN relaxation in VASP, 128 runs (168 atoms): 1,434 to 18,487 s each on 16 vCPUs (AMD EPYC, Intel Xeon).", "HSE06 single point in VASP, 4 runs (168 atoms): 1,682 to 2,807 s each on 16 vCPUs (AMD EPYC, Intel Xeon)."]}